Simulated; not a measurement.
{"formula": "LaYGaSi", "space_group": "Amm2", "property": "electric field gradients and quadrupole couplings", "method": {"name": "r²SCAN", "program": "dft", "known_error": "In our tests on 74 crystals, none a known magnet or with a U, 83 quadrupole couplings lay typically 10% from the measured ones, but small ones can be far off, and in four salts with nearly degenerate d orbitals Fe's Mössbauer splittings were mostly 1.6 to 3 times too large."}, "notes": ["The gradients are for atoms at rest. Vzz is the tensor's principal value of largest size. A coupling is the size of eQVzz/h, for the isotope's tabulated quadrupole moment Q (Stone, IAEA, INDC(NDS)-0833, 2021).", "The gradients are those of the magnetic state, whose order, uneven filling of the orbitals or slight distortion can give a site a gradient or an asymmetry that the structure's symmetry forbids. Where it makes a site's atoms differ, the largest is given. An NQR line leaves out the hyperfine field of that order, which would split it."], "caution": "Some of these results are doubtful; see the notes after them.", "structure": {"cell": {"a": 4.038, "b": 4.435, "c": 11.164}, "sites": [["La", "2a", 0, 0, 0], ["Y", "2b", 0.5, 0, 0.2807], ["Ga", "2b", 0.5, 0, 0.5777], ["Si", "2a", 0, 0, 0.7174]], "relaxed_in": "r²SCAN", "starting_structure": "a calculated one from the Alexandria database"}, "values": {"sites": {"La": {"Vzz_1e21_V_per_m2": 1.67, "asymmetry": 0.43, "isotope": "139La", "quadrupole_coupling_size_MHz": 8.29, "highest_NQR_line_MHz": 1.74}, "Y": {"Vzz_1e21_V_per_m2": -1.31, "asymmetry": 0.76}, "Ga": {"Vzz_1e21_V_per_m2": -4.78, "asymmetry": 0.7, "Vzz_axis": "along b", "isotope": "69Ga", "quadrupole_coupling_size_MHz": 19.7, "highest_NQR_line_MHz": 10.7}, "Si": {"Vzz_1e21_V_per_m2": 1.84, "asymmetry": 0.74}}}, "ground_state": {"method": "r²SCAN", "program": "dft", "energy_above_hull_meV_per_atom": 31, "magnetic_order": "ferromagnetic", "kind_of_order_is_decided_in_this_method": false}, "notes_on_the_results": {"notes": ["By Löwdin's projections, Ga's p orbital along the axis of Vzz holds 0.89 electrons, and the two across it 0.77 each on average. These counts move charge from anions to cations, so they compare only between sites with like neighbours, and to about 0.03 electron. In our tests an imbalance of under 0.2 electron followed the gradient poorly.", "At La, Y and Si, a coarser mesh of k-points may change the gradient by up to a quarter, or by 0.04 × 10²¹ V/m² where it is small.", "The remaining notes are on the crystal's structure and ground state.", "The magnetic order is undecided, since a rougher run with opposed spins, which are slight within the atomic spheres, ended near or below parallel spins and wasn't followed up. DFT often gives a metal weak moments that the real one lacks, so this one's may not be real."]}, "run_times": {"this_property": ["r²SCAN single point with electric field gradients, 2 runs (4 atoms, spin-polarised): 90 s (3,840 k-points) and 3.4 min (10,164 k-points) on 16 vCPUs (AMD EPYC).", "r²SCAN single point (4 atoms, 2,160 k-points, spin-polarised): 69 s on 16 vCPUs (AMD EPYC).", "Together these used 96 vCPU-minutes."]}}